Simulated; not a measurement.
{"material": "amorphous SiO₂/largely crystalline HfO₂ with an oxide layer of 50% Ga and 50% Ta", "family": "dipole layers between amorphous silica and largely crystalline hafnia", "design": {"dopant": "Ta", "codopant": "Ga", "share": 50}, "added_cations_1e14_per_cm2": {"Ga": 3.63, "Ta": 3.63}, "method": "Learned potentials made this structure. NEP89 quenched the two films, and PET-MAD relaxed them, and then, with every mass set to 25 u, melted the middle of the stack at 5000 K, held it at 3200 K for 4.5 ps, cooled it to 1400 K in 9 ps and then to 100 K, and relaxed it. r²SCAN at 500 eV (PAW, Γ point, dipole correction) then relaxed it for up to 12 steps, towards 0.12 eV/Å. Atoms tagged 0 stayed where the potentials put them, and those tagged 2 moved as one body. The undoped stacks' and crystalline oxides' values were calculated beforehand in the DFT code, with the same PAW files. A threshold shift is the vacuum step of a blank, which is the same stack with a layer of HfO₂, less this stack's.", "check_against_measurements": "This method missed its check: for six elements, differences between mean shifts were 0.32 V off, where 0.25 was allowed and predicting no change gives 0.44. That supports a large change's direction, and not its size. The other quantities are unchecked. No measured shift was compared for Ga.", "limits": "There is no silicon channel, gate metal or fixed charge, and the layer was put at the interface by hand. The potentials have no explicit long-range electrostatics. PET-MAD's energies favour large dipoles more than r²SCAN's do, so it probably exaggerates differences between layers. The slab's free faces can set its gap. The melt's height is fixed by an assumed volume for each oxide, which the added thickness mostly repeats.", "note": "This is one small glass. Its step scatters from glass to glass by 0.6 to 1.2 V, depending on the layer, so only the mean of many is a prediction. A state's shares are as the DFT code divides it among the atoms, and another division would give other shares.", "zero_of_the_shifts": "The blank only adds HfO₂ to HfO₂, which should shift nothing, yet its vacuum step lies 0.26 ± 0.05 V from that of the stack with no layer, for an unknown cause. So the zero of these shifts is unsure by about that much, and those from the blank were mostly more negative than the measured ones.", "threshold_shift_of_all_cells_V": {"mean": 0.022, "standard_error": 0.058, "cells": 127, "mean_from_the_stack_with_no_layer": 0.29}, "r2SCAN": {"vacuum_step_hafnia_less_silica_eV": -2.016, "slab_gap_eV": 3.808, "highest_filled_state_shares": {"O": 0.94, "Si": 0.04, "Hf": 0.02, "Ta": 0.0, "Ga": 0.0}, "lowest_empty_state_shares": {"O": 0.34, "Si": 0.0, "Hf": 0.06, "Ta": 0.56, "Ga": 0.03}, "threshold_shift_V": 0.651, "largest_force_left_eV_per_angstrom": 0.096, "dopants": {"Ga": {"effective_coordination_number": 4.16, "oxygen_bond_angstrom": 1.86, "share_of_its_oxygens_on_Si": 0.24, "share_of_its_oxygens_on_Hf": 0.47}, "Ta": {"effective_coordination_number": 5.09, "oxygen_bond_angstrom": 1.946, "share_of_its_oxygens_on_Si": 0.22, "share_of_its_oxygens_on_Hf": 0.5}}, "Si_O_Si_bridges": 41, "oxygens_on_one_Si": 14, "O_O_bonds": 0}, "structure_from_the_learned_potentials": {"cell_angstrom": [10.5, 10.5, 29.0], "elements": "O O O O O Si Si O Si Si Si Si O O O O O O Si O O O Si O Si Si O Si Si O O O O O O Si O O O O Si O O O O Si Si Si O O O Si Si Si O O O O O O O Si O O O Si O O Si Si O O Hf O O O Hf Hf O O O O Hf O O Hf O O Hf O Hf O O O Hf O O O O O Hf Hf O O O O O O O Hf O O O O O O O Hf Hf Hf Hf O O O O O Hf O O Hf Hf O O Hf Hf O O Hf Hf O Hf Hf O O O Ta O Ta Ga O O O O O O O O Ga O Ga O Ta O Ta O Ga O O", "tags": "000111011101001011000011101100111010001100010100101011000010011110001111122112112121112111222211122221122222211211121122211122222212112112111221111111111111111111111111", "positions_angstrom": [[0.65, 7.372, 8.575], [7.923, 1.244, 8.804], [8.606, 9.774, 5.791], [4.968, 0.953, 14.173], [2.315, 8.276, 12.756], [7.574, 7.273, 9.877], [7.054, 9.508, 6.233], [9.194, 1.386, 12.136], [8.073, 2.853, 9.199], [6.232, 7.123, 15.188], [3.577, 5.791, 7.166], [3.238, 8.539, 11.471], [9.646, 9.429, 8.098], [1.666, 3.479, 5.239], [9.124, 7.617, 10.056], [0.365, 2.667, 7.337], [0.292, 3.524, 12.402], [3.358, 7.226, 10.508], [6.63, 6.561, 6.969], [2.725, 1.775, 6.86], [2.504, 6.864, 6.566], [7.392, 6.573, 8.413], [3.46, 1.013, 14.917], [2.75, 4.544, 16.798], [5.679, 3.783, 11.209], [6.426, 0.661, 8.541], [5.532, 0.325, 9.846], [10.228, 2.379, 11.409], [10.016, 9.482, 6.53], [9.395, 3.806, 5.466], [1.023, 1.463, 11.077], [9.411, 3.018, 10.127], [4.77, 8.948, 11.817], [0.58, 0.2, 6.347], [10.251, 9.82, 13.721], [1.262, 1.297, 7.35], [8.175, 3.65, 7.779], [7.003, 2.709, 5.54], [6.817, 8.654, 10.241], [4.412, 4.688, 10.674], [0.353, 3.848, 6.19], [1.536, 0.612, 8.779], [5.041, 6.431, 7.257], [6.6, 0.15, 12.171], [3.737, 4.37, 6.42], [0.766, 5.081, 12.553], [5.783, 1.675, 5.849], [3.136, 2.977, 5.855], [6.72, 3.357, 9.995], [4.432, 2.27, 5.122], [2.349, 0.609, 13.884], [7.929, 3.869, 6.192], [3.111, 5.631, 10.267], [1.416, 0.126, 10.284], [6.676, 9.743, 7.806], [6.801, 7.912, 6.064], [5.627, 1.62, 7.483], [6.175, 0.134, 5.407], [2.78, 9.912, 10.713], [0.434, 5.36, 6.807], [0.163, 8.031, 6.114], [10.204, 8.476, 9.284], [0.319, 9.446, 10.409], [5.333, 5.78, 15.252], [9.862, 5.89, 12.535], [0.928, 6.899, 7.02], [2.892, 5.455, 8.597], [7.207, 5.324, 6.082], [5.912, 9.731, 11.001], [5.92, 1.448, 12.906], [1.856, 5.295, 11.31], [5.099, 2.375, 11.877], [6.746, 2.543, 18.375], [1.549, 0.051, 21.865], [10.294, 8.156, 23.875], [6.759, 3.94, 19.913], [6.921, 7.864, 18.452], [3.297, 1.467, 22.349], [0.013, 4.384, 16.482], [10.328, 1.241, 20.238], [6.798, 0.097, 23.82], [8.659, 1.556, 18.368], [10.295, 6.716, 22.352], [6.406, 9.896, 17.8], [1.385, 5.362, 14.112], [8.472, 5.057, 19.785], [5.045, 7.83, 22.062], [1.213, 6.295, 18.127], [1.479, 0.087, 19.722], [6.69, 1.976, 16.371], [5.046, 9.304, 23.45], [8.557, 5.302, 21.866], [3.296, 0.098, 23.822], [8.543, 7.828, 22.064], [3.32, 2.724, 17.79], [4.028, 9.137, 18.57], [5.411, 8.444, 15.659], [6.792, 8.156, 23.878], [5.046, 2.582, 22.058], [6.797, 5.346, 23.821], [5.046, 4.053, 23.449], [1.62, 5.254, 19.776], [8.094, 4.163, 17.715], [10.299, 5.347, 23.825], [3.296, 5.348, 23.823], [3.297, 8.158, 23.876], [8.557, 0.05, 21.866], [1.548, 5.3, 21.866], [10.298, 0.096, 23.823], [7.862, 5.739, 12.774], [10.322, 6.515, 20.273], [8.546, 2.579, 22.063], [3.305, 6.368, 20.248], [3.286, 0.805, 20.245], [10.233, 6.842, 16.165], [1.545, 7.829, 22.065], [5.255, 6.576, 18.179], [10.383, 7.836, 18.66], [3.294, 6.718, 22.351], [6.794, 6.717, 22.352], [1.546, 9.303, 23.451], [1.711, 9.022, 15.628], [10.302, 4.03, 19.505], [4.897, 1.547, 18.345], [5.051, 0.054, 21.865], [10.298, 2.906, 23.873], [8.546, 9.302, 23.451], [6.794, 2.908, 23.874], [1.549, 2.579, 22.062], [1.548, 4.052, 23.45], [6.058, 10.417, 15.948], [3.298, 2.907, 23.875], [6.826, 6.47, 20.159], [5.004, 5.228, 19.696], [6.795, 1.469, 22.35], [10.353, 9.274, 20.078], [6.808, 9.126, 20.068], [8.55, 4.052, 23.45], [5.132, 10.428, 19.638], [6.815, 1.224, 20.108], [8.511, 10.379, 19.712], [10.298, 1.466, 22.349], [5.047, 5.303, 21.864], [5.086, 4.028, 17.871], [7.389, 6.952, 16.387], [3.011, 8.774, 16.92], [8.15, 4.67, 14.927], [1.336, 5.65, 16.021], [7.793, 2.858, 15.2], [7.206, 2.076, 13.637], [3.101, 3.913, 19.5], [7.047, 7.19, 13.803], [1.486, 1.712, 18.284], [3.878, 10.389, 16.1], [8.695, 6.488, 18.361], [7.581, 10.088, 14.784], [7.228, 6.213, 10.994], [1.521, 9.469, 13.864], [3.039, 6.946, 16.412], [10.278, 2.392, 18.698], [6.496, 4.361, 12.473], [8.92, 0.557, 13.834], [9.368, 1.838, 15.084], [8.831, 5.52, 16.522], [8.723, 8.951, 18.225], [4.42, 5.549, 16.776], [3.304, 2.314, 15.812], [1.523, 9.116, 18.201]]}, "structure_after_r2SCAN": {"cell_angstrom": [10.5, 10.5, 29.0], "elements": "O O O O O Si Si O Si Si Si Si O O O O O O Si O O O Si O Si Si O Si Si O O O O O O Si O O O O Si O O O O Si Si Si O O O Si Si Si O O O O O O O Si O O O Si O O Si Si O O Hf O O O Hf Hf O O O O Hf O O Hf O O Hf O Hf O O O Hf O O O O O Hf Hf O O O O O O O Hf O O O O O O O Hf Hf Hf Hf O O O O O Hf O O Hf Hf O O Hf Hf O O Hf Hf O Hf Hf O O O Ta O Ta Ga O O O O O O O O Ga O Ga O Ta O Ta O Ga O O", "tags": "000111011101001011000011101100111010001100010100101011000010011110001111122112112121112111222211122221122222211211121122211122222212112112111221111111111111111111111111", "positions_angstrom": [[0.65, 7.372, 8.575], [7.923, 1.244, 8.804], [8.606, 9.774, 5.791], [5.022, 0.808, 14.036], [2.329, 8.16, 12.676], [7.598, 7.224, 9.873], [7.054, 9.508, 6.233], [9.225, 1.261, 11.967], [8.108, 2.841, 9.182], [6.298, 6.976, 15.075], [3.577, 5.791, 7.166], [3.28, 8.471, 11.431], [9.646, 9.429, 8.098], [1.666, 3.479, 5.239], [9.118, 7.653, 10.074], [0.365, 2.667, 7.337], [0.277, 3.442, 12.365], [3.456, 7.15, 10.502], [6.63, 6.561, 6.969], [2.725, 1.775, 6.86], [2.504, 6.864, 6.566], [7.392, 6.573, 8.413], [3.516, 0.872, 14.762], [2.86, 4.36, 16.705], [5.702, 3.727, 11.182], [6.426, 0.661, 8.541], [5.535, 0.289, 9.839], [10.274, 2.303, 11.337], [10.016, 9.482, 6.53], [9.395, 3.806, 5.466], [1.113, 1.425, 11.083], [9.476, 2.988, 10.069], [4.776, 8.954, 11.84], [0.58, 0.2, 6.347], [10.242, 9.626, 13.554], [1.262, 1.297, 7.35], [8.175, 3.65, 7.779], [7.003, 2.709, 5.54], [6.752, 8.546, 10.217], [4.441, 4.616, 10.631], [0.353, 3.848, 6.19], [1.536, 0.612, 8.779], [5.041, 6.431, 7.257], [6.7, 0.072, 12.092], [3.737, 4.37, 6.42], [0.801, 4.986, 12.472], [5.783, 1.675, 5.849], [3.136, 2.977, 5.855], [6.771, 3.329, 9.997], [4.432, 2.27, 5.122], [2.363, 0.467, 13.777], [7.929, 3.869, 6.192], [3.151, 5.572, 10.243], [1.465, 0.087, 10.267], [6.676, 9.743, 7.806], [6.801, 7.912, 6.064], [5.627, 1.62, 7.483], [6.175, 0.134, 5.407], [2.819, 9.822, 10.637], [0.434, 5.36, 6.807], [0.163, 8.031, 6.114], [10.208, 8.482, 9.282], [0.343, 9.434, 10.41], [5.435, 5.612, 15.094], [9.919, 5.822, 12.48], [0.928, 6.899, 7.02], [2.892, 5.455, 8.597], [7.207, 5.324, 6.082], [5.918, 9.669, 10.963], [5.972, 1.366, 12.805], [1.881, 5.203, 11.24], [5.128, 2.295, 11.806], [6.884, 2.332, 18.217], [1.699, -0.206, 21.678], [10.443, 7.9, 23.688], [6.901, 3.714, 19.754], [7.057, 7.633, 18.299], [3.446, 1.211, 22.162], [0.112, 4.214, 16.356], [10.491, 1.011, 20.05], [6.948, -0.159, 23.633], [8.798, 1.345, 18.204], [10.444, 6.46, 22.165], [6.51, 9.656, 17.655], [1.482, 5.219, 14.001], [8.619, 4.824, 19.601], [5.195, 7.574, 21.874], [1.356, 6.117, 17.961], [1.649, -0.148, 19.528], [6.832, 1.787, 16.218], [5.196, 9.047, 23.263], [8.706, 5.046, 21.679], [3.445, -0.158, 23.634], [8.692, 7.572, 21.877], [3.461, 2.508, 17.632], [4.073, 8.981, 18.403], [5.431, 8.27, 15.57], [6.942, 7.9, 23.691], [5.195, 2.326, 21.871], [6.947, 5.09, 23.634], [5.196, 3.797, 23.262], [1.767, 5.038, 19.589], [8.214, 3.961, 17.554], [10.448, 5.091, 23.638], [3.446, 5.092, 23.636], [3.446, 7.902, 23.689], [8.707, -0.206, 21.679], [1.698, 5.044, 21.679], [10.448, -0.16, 23.636], [7.917, 5.626, 12.714], [10.473, 6.28, 20.092], [8.696, 2.323, 21.876], [3.446, 6.147, 20.066], [3.434, 0.632, 20.062], [10.341, 6.663, 15.999], [1.695, 7.572, 21.878], [5.359, 6.373, 18.014], [10.517, 7.638, 18.491], [3.444, 6.462, 22.164], [6.943, 6.461, 22.165], [1.696, 9.047, 23.264], [1.76, 8.847, 15.508], [10.456, 3.801, 19.318], [5.05, 1.314, 18.128], [5.2, -0.202, 21.678], [10.448, 2.65, 23.686], [8.696, 9.046, 23.264], [6.944, 2.651, 23.687], [1.698, 2.323, 21.874], [1.698, 3.796, 23.263], [6.108, 10.273, 15.838], [3.448, 2.65, 23.688], [6.978, 6.238, 19.974], [5.139, 5.003, 19.515], [6.945, 1.213, 22.163], [10.493, 9.058, 19.908], [6.942, 8.901, 19.908], [8.699, 3.796, 23.263], [5.262, 10.203, 19.455], [6.948, 0.996, 19.926], [8.646, 10.152, 19.532], [10.447, 1.21, 22.162], [5.197, 5.047, 21.677], [5.23, 3.817, 17.698], [7.481, 6.777, 16.249], [3.131, 8.574, 16.71], [8.256, 4.498, 14.776], [1.455, 5.49, 15.894], [7.934, 2.682, 15.057], [7.264, 1.99, 13.507], [3.251, 3.695, 19.339], [7.117, 7.109, 13.698], [1.637, 1.491, 18.103], [3.921, 10.244, 15.942], [8.847, 6.271, 18.196], [7.58, 9.92, 14.647], [7.312, 6.101, 10.943], [1.513, 9.339, 13.766], [3.147, 6.744, 16.195], [10.429, 2.159, 18.522], [6.483, 4.303, 12.465], [8.901, 0.357, 13.622], [9.449, 1.604, 14.862], [8.951, 5.338, 16.367], [8.847, 8.735, 18.061], [4.527, 5.341, 16.61], [3.411, 2.186, 15.643], [1.632, 8.906, 18.014]]}, "run_times": ["melt and quench of 2 cells with the learned potential PET-MAD, 64 runs (168 atoms): 1,980 to 5,431 s each on 4 vCPUs (AMD EPYC, Intel Xeon).", "r²SCAN relaxation, 128 runs (168 atoms): 87 to 1,129 s each on 16 vCPUs (AMD EPYC, Intel Xeon).", "HSE06 single point, 4 runs (168 atoms): 411 to 964 s each on 16 vCPUs (AMD EPYC, Intel Xeon)."]}